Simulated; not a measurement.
{"formula": "TmCoO3", "space_group": "Pnma", "property": "band gap", "method": {"name": "HSE06, without phonons or spin–orbit coupling", "program": "our DFT code", "known_error": "In our tests on eight compounds of Cr, Fe, Co or Ni without moments, HSE06's gap was always wider than the measured one, by 0.5 to 2.3 eV, about as much as it lay above plain r²SCAN's."}, "notes": ["If this gap lies between the filled and the empty d levels of Co, HSE06 may overstate it, since in pyrite it sets such levels over 1 eV farther apart than GW does (Zhang and Jiang, 2021, Front. Chem. 9, 747972).", "HSE06's band edges were sought on its k-mesh, at points where the ground state's bands lie at or near their edges, and where its own levels pointed to a narrower gap. So a place that symmetry doesn't fix is usually taken from those bands, and is only rough.", "Real 4f levels can lie within the gap, and absorb light below it.", "Coordinates of k are in the reciprocal axes of the conventional cell.", "The remaining notes are on the crystal's structure and ground state.", "Tm is calculated as trivalent, with its 4f electrons held in the core, so their moment and levels are left out. Its PAW file is pslibrary's, regenerated with an added f projector that was set by agreement with VASP.", "Tm's empty 4f level may really lie below the conduction band, and narrow the gap."], "values": {"band_gap_eV": 3.24, "gap_type": "indirect", "valence_top_at": "zone-boundary point k = (0.5, 0, 0.5)", "conduction_bottom_at": "Γ", "least_direct_gap_eV": 3.28, "least_direct_gap_at": "near k = (0, 0.21, 0)"}, "structure": {"cell": {"a": 5.397, "b": 7.281, "c": 5.057}, "sites": [["Tm", "4c", 0.0756, 0.25, 0.4783], ["Co", "4a", 0, 0, 0], ["O", "4c", 0.468, 0.25, 0.6068], ["O", "8d", 0.1968, 0.553, 0.6901]], "relaxed_in": "r²SCAN+U (U = 2.3 eV on Co)", "starting_structure": "a measured one from the Crystallography Open Database"}, "ground_state": {"method": "r²SCAN+U", "program": "our DFT code", "energy_above_hull_meV_per_atom": 1, "band_gap_eV": 1.97, "magnetic_order_without_4f_moments": "none"}, "run_times": {"this_property": ["Our DFT code, HSE06 single point with band energies (20 atoms, 54 k-points, bands at 9 k-points): 2.8 min on 16 vCPUs (AMD EPYC)."]}}